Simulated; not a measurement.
{"formula": "YAg5Al2", "space_group": "Immm", "property": "plasma frequency and Fermi velocity", "method": {"name": "r²SCAN", "program": "The DFT code and BoltzTraP2 26.3.1", "known_error": "In our tests on 28 metals, its plasma frequencies missed the measured ones by 13% in the median and were mostly too high, most of all in the magnets Fe and FeSn, at 1.7 and 2.6 times the measured."}, "notes": ["BoltzTraP2 interpolated the bands from 4847 irreducible k-points. The sums over the Fermi surface are at 300 K, without spin–orbit coupling. The plasma frequency is Drude's, unscreened. All electrons are taken to have one mean free path λ, which isn't calculated. Correlations that make electrons heavier are left out."], "structure": {"cell": {"a": 3.645, "b": 7.85, "c": 10.604}, "sites": [["Y", "2a", 0, 0, 0], ["Ag", "2d", 0.5, 0, 0.5], ["Ag", "8l", 0, 0.206, 0.3606], ["Al", "4j", 0.5, 0, 0.2466]], "relaxed_in": "r²SCAN", "starting_structure": "a calculated one from the Alexandria database"}, "values": {"plasma_frequency_eV": 5.43, "rms_fermi_velocity_1e5_m_per_s": 7.45, "resistivity_times_mean_free_path_1e-16_ohm_m2": 13.1, "lowest_plasma_frequency_eV": 4.84, "highest_plasma_frequency_eV": 6.0, "resistivity_times_mean_free_path_along_best_axis_1e-16_ohm_m2": 11.2, "resistivity_times_mean_free_path_along_worst_axis_1e-16_ohm_m2": 16.2}, "ground_state": {"method": "r²SCAN", "program": "dft", "energy_above_hull_meV_per_atom": 105, "magnetic_order": "none"}, "notes_on_the_results": {"notes": ["The plasma frequency is 6.00 eV along a, 5.38 along c and 4.84 along b, with a root mean square of 5.43. On their own k-mesh, these sums have 0.39 states per eV and atom at the Fermi level.", "The resistivity times λ is 11.2 × 10⁻¹⁶ Ω m² along a, 12.7 along c and 16.2 along b, with a harmonic mean of 13.1."]}, "run_times": {"this_property": ["r²SCAN single point with band energies (8 atoms, 288 k-points, bands at 98 k-points): 23 s on 4 vCPUs (Intel Xeon).", "r²SCAN single point with band energies, 12 runs (8 atoms, 288 k-points): from 10 s (bands at 320 k-points) to 29 s (bands at 244 k-points) on 16 vCPUs, summing to 3.0 min.", "BoltzTraP2, band interpolation and Boltzmann transport, 4 runs (8 atoms, 5 bands): from 11 s (244 irreducible k-points) to 29 s (1,642 irreducible k-points) on 4 vCPUs (AMD EPYC), summing to 64 s.", "BoltzTraP2, band interpolation and Boltzmann transport (8 atoms, 5 bands, 4,847 irreducible k-points): 79 s on 32 vCPUs (AMD EPYC).", "Together these used 96 vCPU-minutes."]}}